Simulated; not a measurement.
{"formula": "ZrCoZnIn", "space_group": "F-43m", "property": "magnetic moments under pressure", "method": {"name": "r²SCAN, from cells of slightly less and more volume with the shape and atoms relaxed, at 0 K", "program": "dft", "known_error": "In our tests of r²SCAN on three strongly magnetic metals, the net moment's fall with pressure was within 12% of the measured one in two of them, but three times too small in YFe₂, and in 29 crystals whose d ln m/d ln V was 1 or more, another meta-GGA found no magnetic order in half, and typically differed by a factor of two in the rest."}, "notes": ["The remaining notes are on the crystal's structure and ground state.", "r²SCAN puts the magnetic metals Cr, Fe and Co too low in energy beside many of their compounds, so one that has been made can seem unstable, most of all where that element is among its competing phases.", "r²SCAN can give a metal moments that are too large, or that the real one lacks, and can choose the wrong order."], "caution": "The crystal's structure or ground state is in some doubt; see the notes after the results.", "structure": {"cell": {"a": 6.415}, "sites": [["Zr", "4a", 0, 0, 0], ["Co", "4c", 0.25, 0.25, 0.25], ["Zn", "4d", 0.75, 0.75, 0.75], ["In", "4b", 0.5, 0.5, 0.5]], "relaxed_in": "r²SCAN", "starting_structure": "a calculated one from the Open Quantum Materials Database"}, "values": {"log_moment_slope_with_log_volume": 2.32, "hydrostatic_bulk_modulus_GPa": 113}, "ground_state": {"method": "r²SCAN", "program": "dft", "energy_above_hull_meV_per_atom": 121, "magnetic_order": "antiferromagnetic"}, "notes_on_the_results": {"notes": ["With 2% less and more volume (steps of 0.02 in ln V), and the shape and atoms relaxed, in the same magnetic order, the pressure changes by +2.36 and −2.16 GPa, which is a bulk modulus of 113 GPa.", "The integral of the spin density's size, which is 0.43 μB per atom, changes by −4.88% when squeezed and by +4.41% when stretched, so d ln m/d ln V is 2.32.", "The remaining notes are on the crystal's structure and ground state.", "In its magnetic order, a distortion strains the crystal by up to 0.3%, which is averaged out in the structure that is given."]}, "run_times": {"this_property": ["r²SCAN relaxation in a fixed cell, 5 runs (8 atoms, 864 k-points, spin-polarised): from 19 s (1 step) to 50 s (3 steps) on 16 vCPUs (Intel Xeon), summing to 2.7 min."]}}